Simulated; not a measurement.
{"formula": "TaSn2", "space_group": "Fddd", "property": "surface energy and work function", "of": {"face": "(0 1 0)", "termination": "half a plane of Ta2Sn2, with Sn at 0.81 Å beneath it as cut"}, "method": {"name": "r²SCAN on a slab", "program": "dft", "known_error": "In our r²SCAN tests, work functions were 0.2 eV too low on average and up to 0.7 (37 faces of 16 crystals), and five elements' mean surface energies within 21% of measurement; compounds' are untested."}, "notes": ["The surface stress is rough: in our test on one face of a metal, it went from 0.8 to 1.9 N/m with the mesh and the thickness.", "The cut leaves half of one plane on each side, and a face that ends in a whole plane can have very different values.", "The cut breaks 32.9 Sn–Sn (3.13 to 3.64 Å), 14.6 Ta–Sn (2.87 to 2.96 Å) and 3.7 Ta–Ta (2.84 Å) bonds per nm², for the two new faces together.", "The slab is bare and stoichiometric. A learned potential (PET-OMat) chose its cut and starting positions, from which r²SCAN relaxed it. A reconstruction may have been missed, and no other thickness was tried.", "The values leave out spin–orbit coupling.", "The remaining notes are on the crystal's structure and ground state.", "r²SCAN puts grey tin, the reference for Sn, about 0.1 eV per atom too far below white tin, the metal (against the real difference in Mehl et al., arXiv:2010.07168). So a metal's formation energy can be about 0.1 eV too high for each Sn atom, as our fit to measured intermetallics also finds, with a wide scatter. That changes its energy above the hull only where elemental Sn is a competing phase."], "values": {"surface_energy_J_per_m2": 1.22, "work_function_eV": 4.15, "tensile_surface_stress_averaged_over_directions_N_per_m": 1.2, "outer_atoms_move_out_from_slab_middle_A": {"Sn": 0.17, "Ta": -0.14}}, "structure": {"origin_choice": 2, "cell": {"a": 5.68, "b": 9.809, "c": 19.26}, "sites": [["Ta", "16g", 0.125, 0.125, 0.2526], ["Sn", "16f", 0.125, 0.2928, 0.125], ["Sn", "16g", 0.125, 0.125, 0.5436]], "relaxed_in": "r²SCAN", "starting_structure": "a measured one from the Crystallography Open Database", "slab": {"atoms": 36, "thickness_A": 14.7, "surface_cell": {"a": 5.68, "b": 10.04, "gamma": 73.6}}}, "ground_state": {"method": "r²SCAN", "program": "dft", "energy_above_hull_meV_per_atom": 47, "magnetic_order": "none"}, "notes_on_the_results": {"notes": ["Another cut of this face gives 1.27 J/m²."]}, "run_times": {"this_property": ["The learned potential PET-OMat, first guess at the structure, which DFT may not use (12 atoms): 10 s on 4 vCPUs (AMD EPYC).", "The learned potential PET-OMat, screening and relaxations of candidate slabs, 3 runs (at most 112 atoms): from 32 s (1 face) to 3.0 min (14 faces) on 16 vCPUs, summing to 5.3 min.", "r²SCAN relaxation in a fixed cell, 6 runs (cell with vacuum): from 3.1 min (36 atoms, 28 k-points, 5 steps) to 15 min (36 atoms, 28 k-points, 6 steps) on 16 vCPUs, summing to 47 min.", "r²SCAN single point, 9 runs: from 37 s (12 atoms, 750 k-points) to 7.2 min (36 atoms, 60 k-points, cell with vacuum) on 16 vCPUs, summing to 17 min.", "Together these used 18 vCPU-hours.", "These runs were for 6 cuts of its faces together."]}}